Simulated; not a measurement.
{"formula": "CsSc(SeO3)2", "space_group": "Pnma", "property": "an insulator's gap by GW with its levels iterated, and r²SCAN's screening held", "method": {"name": "evGW₀, starting from the crystal as relaxed in r²SCAN", "program": "VASP 6.6.1; our DFT code", "as_run": ["evGW₀, by VASP on top of our DFT code's G₀W₀, on the structure that r²SCAN relaxed in our DFT code, without spin–orbit coupling or phonons. The levels in G are iterated, while the orbitals and the screening stay r²SCAN's."], "by_quantity": ["band gap, least direct gap: evGW₀"], "in_general": "The quasiparticle levels are put back into the Green's function until they reproduce themselves, while the orbitals and the screening stay r²SCAN's. That suits s and p semiconductors, and fails where r²SCAN's bands are poor. Spin–orbit coupling and phonons are left out. On nine simple solids it missed measured gaps, with phonons' effect removed, by 0.1 eV on average and 0.4 at worst. Our DFT code calculates the first step and VASP the further cycles. Our own scripts extrapolate the first step in plane waves and k-points, add the cycles' change, and interpolate onto denser bands."}, "notes": ["evGW₀, by VASP on top of our DFT code's G₀W₀, on the structure that r²SCAN relaxed in our DFT code, without spin–orbit coupling or phonons. The levels in G are iterated, while the orbitals and the screening stay r²SCAN's.", "Convergence: the first step is our DFT code's, extrapolated in its k-mesh and basis, with a remainder that is fitted to higher cutoffs in small cells. What the cycles add to it is VASP's, on 2 k-points with the screening cut off at 100 eV. The numerical error is about ±0.15 eV, its largest part from the cycles' k-mesh."], "structure": {"cell": {"a": 17.629, "b": 5.629, "c": 7.015}, "sites": [["Cs", "4c", 0.1064, 0.25, 0.1299], ["Sc", "4c", 0.3705, 0.25, 0.1465], ["Se", "4c", 0.0314, 0.25, 0.6091], ["Se", "4c", 0.2505, 0.25, 0.5844], ["O", "4c", 0.315, 0.25, 0.405], ["O", "4c", 0.4348, 0.25, 0.8848], ["O", "8d", 0.0524, 0.0139, 0.7518], ["O", "8d", 0.1953, 0.0164, 0.5209]], "relaxed_in": "r²SCAN", "starting_structure": "a measured one from the Crystallography Open Database"}, "values": {"band_gap_by_evGW₀_in_eV": 7.62, "least_direct_gap_by_evGW₀_in_eV": 7.64}, "notes_on_the_results": {"notes": ["Band gap by evGW₀: 7.62 eV, indirect, from a point near k = (0, 0.25, 0.27) to the zone-boundary point k = (0, 0.5, 0.5). The least direct gap is 7.64 eV, at the zone-boundary point k = (0, 0.5, 0.5). Other k-points, in another valley or along a flat band, lie so near an edge in energy that whether the gap is direct is too close to tell. Taken at face value, the valence band is 0.02 eV lower at the zone-boundary point k = (0, 0.5, 0.5) than at a point near k = (0, 0.25, 0.27). Here k is in the reciprocal axes of the conventional cell.", "Between the two edge states r²SCAN gives a gap of 4.76 eV, one step of GW from it gives 7.19 and evGW₀ gives 7.62.", "One step keeps only the share Z of the correction, 0.78 at the top and 0.81 at the bottom, and iterating the levels restores part of the rest."], "on_the_method": {"caveats": ["The numerical error is about ±0.15 eV, its largest part from the cycles' k-mesh."], "uncertainty_of_the_calculation": {"band gap": "0.15 eV"}}}, "run_times": {"this_calculation": ["Our DFT code, G₀W₀@r²SCAN quasiparticle energies with their ground state, 2 runs (40 atoms): 71 s (2 k-points, 1,877 bands, 105 eV screening cutoff) and 2.1 min (6 k-points, 1,757 bands, 100 eV screening cutoff) on 16 vCPUs.", "Our DFT code, G₀W₀@r²SCAN quasiparticle energies with their ground state, 3 runs (40 atoms): from 75 s (12 k-points, 1,757 bands, 100 eV screening cutoff) to 3.4 min (2 k-points, 6,804 bands, 260 eV screening cutoff) on 60 vCPUs (AMD EPYC), summing to 6.9 min.", "Our DFT code, G₀W₀@r²SCAN quasiparticle energies with their ground state (40 atoms, 2 k-points, 1,757 bands, 100 eV screening cutoff): 2.4 min on 4 vCPUs (Intel Xeon).", "Our DFT code, r²SCAN single point with band energies (40 atoms, 16 k-points, bands at 5 k-points): 9 s on 16 vCPUs (AMD EPYC)."]}}